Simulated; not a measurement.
{"formula": "KSrBe2(BO3)2F", "space_group": "P6_3/m", "property": "orbital make-up of the electronic states", "method": {"name": "r²SCAN, with Löwdin's projections of the states", "program": "our DFT code", "known_error": "In our tests on 61 crystals, our DFT code and VASP agreed within 0.05 eV on a centre and 1 point on a share nine times in ten, but another choice of orbitals often changes a share by 10 to 60% of itself, and typically moves a centre by 0.1 eV, or by 0.3 for an early metal's d and 0.7 for a metal's p."}, "notes": ["Our DFT code projects the states on free atoms' orbitals, made orthogonal by Löwdin's method, and our own script averages over energy, so counts and shares are approximate.", "A shell's centre is the mean energy of the middle 80% of its filled states, over all its element's atoms, and its marks are the means around their 10% and 90% points. Its count includes its share of the bonds, so a formally empty shell has one too.", "What a shell has below the lowest energy that is counted, as in the 2s bands of N, O and F, is left out, so its count can be short.", "Energies are from the valence-band top, and states are counted down to −12 eV, or −17 for K 3p. A shell may have gaps between its marks, so its centre is a mean and needn't be a level. Weight in a distant band can pull a mark far out, and the centre too.", "The shares of the highest filled and the lowest empty state are means over any states that are degenerate with them. Those within 0.3 eV can differ, since a flatter band nearby can outweigh that state.", "The empty d shell of Sr is projected on for the shares, and not for the counts.", "The d shell of Sr is wide enough to take in part of the neighbours' states, so its weight in the filled states can be too high.", "The remaining notes are on the crystal's structure and ground state.", "The gap in r²SCAN is typically 20 to 30% too narrow, by our tests."], "caution": "Some of these results are doubtful; see the notes after them.", "values": {"filled_shells": {"K 3p": {"electrons_per_atom": 6.0, "centre_eV": -11.2, "lower_mark_eV": -11.3, "upper_mark_eV": -11.1}, "B 2p": {"electrons_per_atom": 1.1, "centre_eV": -3.99, "lower_mark_eV": -5.3, "upper_mark_eV": -2.7}, "O 2p": {"electrons_per_atom": 5.0, "centre_eV": -2.32, "lower_mark_eV": -5.7, "upper_mark_eV": -0.3}, "F 2p": {"electrons_per_atom": 5.6, "centre_eV": -4.0, "lower_mark_eV": -5.9, "upper_mark_eV": -2.3}}, "shares_within_0.3_eV_of_the_valence_band_top_percent": {"O 2p": 94, "Sr 4d": 1, "the rest": 4}, "shares_within_0.3_eV_of_the_conduction_band_bottom_percent": {"Sr 4d": 11, "B 2p": 5, "O 2p": 2, "the rest": 82}, "shares_of_the_highest_filled_state_percent": {"O 2p": 96, "the rest": 3}, "shares_of_the_lowest_empty_state_percent": {"Sr 4d": 10, "B 2p": 5, "O 2p": 1, "the rest": 84}}, "structure": {"cell": {"a": 4.773, "c": 15.068}, "sites": [["K", "2a", 0, 0, 0.25], ["Sr", "2b", 0, 0, 0], ["Be", "4f", "1/3", "2/3", 0.1385], ["B", "4f", "1/3", "2/3", 0.6121], ["O", "12i", 0.0214, 0.411, 0.6103], ["F", "2c", "1/3", "2/3", 0.25]], "relaxed_in": "r²SCAN", "starting_structure": "a measured one from the Crystallography Open Database"}, "ground_state": {"method": "r²SCAN", "program": "our DFT code", "energy_above_hull_meV_per_atom": 4, "magnetic_order": "none"}, "notes_on_the_results": {"notes": ["The highest energy at which K 3p holds most of the states is −11.12 eV, and the next band begins 4.20 eV above that.", "The rest of the states lies in shells that aren't named, such as most elements' outer s, or in no orbital, as between the atoms. At the conduction-band bottom it is so large that the named shells are a poor description. Most metals' empty p shells aren't projected on, so their neighbours' counts and shares take in part of that weight."]}, "run_times": {"this_property": ["Our DFT code, r²SCAN single point with density of states, 2 runs (26 atoms, 108 k-points, 784-point k-mesh for the density of states): 19 to 25 s each on 16 vCPUs (AMD EPYC).", "Of these, the runs added for the analysis of the shells (methods run: r²SCAN) used 6.7 vCPU-minutes.", "Of these, the runs added for the analysis of the band edges (methods run: r²SCAN) used 5.1 vCPU-minutes.", "A calculation may also rest on runs that weren't added for it."]}}